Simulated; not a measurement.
{"formula": "Co2FeO4", "space_group": "Imma", "property": "surface energy and band edges", "of": {"face": "(0 0 1)", "terminations": ["Co2O4, with Co at 1.05 Å beneath it as cut", "Co, with 2 O at 0.88 Å beneath it as cut"]}, "method": {"name": "r²SCAN+U (U = 2.3 eV on Co and 2.5 eV on Fe) on a slab", "program": "dft"}, "notes": ["The cut breaks 11.7 Co–O (1.93 to 1.98 Å) and 5.8 Fe–O (2.02 to 2.03 Å) bonds per nm², for the two new faces together.", "The slab's two sides differ, so its energy and stress are their means, and any pair of numbers is in the order of the terminations.", "With a U, the d or f electrons at a face may have several states, and no other was sought.", "The slab is bare and stoichiometric. A learned potential (PET-OMat) chose its cut.", "The remaining notes are on the crystal's structure and ground state.", "In our tests on oxides, the gap in r²SCAN with a U missed measured ones by 0.5 eV on average, and was about as often too wide as too narrow.", "r²SCAN+U can choose the wrong magnetic order, or give one to a crystal that really has none."], "caution": "Some of these results are doubtful; see the notes after them.", "structure": {"cell": {"a": 5.822, "b": 5.88, "c": 8.279}, "sites": [["Co", "4c", 0.25, 0.25, 0.25], ["Co", "4e", 0, 0.25, 0.6229], ["Fe", "4a", 0, 0, 0], ["O", "8h", 0, 0.0299, 0.2437], ["O", "8i", 0.2329, 0.25, 0.0171]], "relaxed_in": "r²SCAN+U (U = 2.3 eV on Co and 2.5 eV on Fe)", "starting_structure": "a calculated one from the Materials Project", "slab": {"atoms": 70, "thickness_A": 20.7, "surface_cell": {"a": 5.82, "b": 5.88, "gamma": 90.0}}}, "values": {"mean_surface_energy_J_per_m2": null, "ionisation_energy_eV": null, "electron_affinity_eV": null}, "ground_state": {"method": "r²SCAN+U", "program": "dft", "energy_above_hull_meV_per_atom": 29, "magnetic_order": "ferrimagnetic"}, "notes_on_the_results": {"notes": ["Those differ slightly, which adds to the error of any difference between the runs, and can by itself fail a check.", "As cut, the slab has an electric field inside, from a polar cut or from charge that passes between its sides, and it wasn't relaxed. Another termination of this face needn't have one. Such a field tilts a slab's levels, and makes its energy depend on its thickness. So its figures are unreliable, and none is given as a value."], "on_the_method": {"known_error": "None applies, since it gives no value."}}, "run_times": {"this_property": ["The learned potential PET-OMat, first guess at the structure, which DFT may not use (14 atoms): 10 s on 4 vCPUs (AMD EPYC).", "The learned potential PET-OMat, screening and relaxations of candidate slabs, 3 runs (at most 96 atoms): from 2.2 min (1 face) to 7.0 min (12 faces) on 16 vCPUs (AMD EPYC), summing to 13 min.", "r²SCAN+U single point, 25 runs (spin-polarised): from 14 s (14 atoms, 225 k-points) to 86 min (70 atoms, 100 k-points, cell with vacuum) on 16 vCPUs, summing to 4.8 h.", "r²SCAN+U single point, 3 runs (14 atoms, 96 k-points, spin-polarised): 30 to 44 s each on 4 vCPUs (Intel Xeon), summing to 1.8 min.", "r²SCAN+U single point (140 atoms, 50 k-points, spin-polarised, cell with vacuum): 1.8 h on 32 vCPUs (Intel Xeon).", "r²SCAN+U relaxation in a fixed cell (42 atoms, 9 k-points, spin-polarised, cell with vacuum, 9 steps): 28 min on 16 vCPUs (AMD EPYC).", "r²SCAN+U relaxation in a fixed cell, 14 runs (spin-polarised): from 36 s (14 atoms, 96 k-points, 5 steps) to 34 min (70 atoms, 49 k-points, cell with vacuum, 5 steps) on 16 vCPUs, summing to 2.8 h.", "r²SCAN+U single point with band energies, 4 runs (spin-polarised, cell with vacuum): from 17 min (140 atoms, 15 k-points, bands at 22 k-points) to 42 min (140 atoms, 9 k-points, bands at 20 k-points) on 16 vCPUs, summing to 1.8 h.", "r²SCAN+U single point with band energies (14 atoms, 48 k-points, bands at 1 k-point, spin-polarised): 19 s on 4 vCPUs (Intel Xeon).", "HSE06 single point with band energies (14 atoms, 48 k-points, bands at 2 k-points, spin-polarised): 66 s on 16 vCPUs (Intel Xeon).", "HSE06 single point, with its SCF unconverged, 2 runs (42 atoms, 16 k-points, spin-polarised, cell with vacuum): 6.8 to 44 min each on 16 vCPUs.", "HSE06 single point, with its SCF unconverged, 5 runs (84 atoms, spin-polarised, cell with vacuum): from 43 min to 63 min (both of those: 6 k-points) on 32 vCPUs (Intel Xeon), summing to 4.2 h.", "HSE06 single point, unfinished (84 atoms, 4 k-points, spin-polarised, cell with vacuum): 5.0 h on 32 vCPUs (Intel Xeon).", "r²SCAN+U single point, with its SCF unconverged (70 atoms, 16 k-points, spin-polarised, cell with vacuum): 39 min on 16 vCPUs (AMD EPYC).", "r²SCAN+U single point, with its SCF unconverged, 2 runs (70 atoms, 100 k-points, spin-polarised, cell with vacuum): 3.4 to 6.1 h each on 32 vCPUs (Intel Xeon).", "r²SCAN+U single point (70 atoms, 16 k-points, spin-polarised, cell with vacuum): 2.0 h on 32 vCPUs (AMD EPYC).", "r²SCAN+U single point, out of memory (70 atoms, 100 k-points, spin-polarised, cell with vacuum): 18 s on 32 vCPUs (Intel Xeon).", "Together these used 904 vCPU-hours.", "These runs were for 6 cuts of its faces together."]}}